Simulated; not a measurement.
{"property": "capture of carriers at a defect's level", "host": "wurtzite ZnO", "formula": "ZnO", "space_group": "P6_3mc", "defect": "Ga on a site of Zn next to a vacancy of Zn", "symbol": "Ga_Zn–v_Zn", "level": "(0/-1)", "series": ["Capture at the levels of Ga_Zn–v_Zn in wurtzite ZnO", "Capture at the (0/-1) level of Ga_Zn in wurtzite ZnO, alone and with a neighbouring defect", "Capture at the (0/-1) level of v_Zn in wurtzite ZnO, alone and with a neighbouring defect"], "method": "Every value is calculated by DFT, and not measured, in our plane-wave PAW DFT code. Each is under its method's name: the screened hybrid HSE06; DD-r²SCAN, which is r²SCAN with a share of 1/ε∞ = 0.229 of unscreened exact exchange; the middle-range hybrid HISS; or plain r²SCAN, whose gap is too narrow. The cell has 140 sites, on r²SCAN's lattice, with one mean-value k-point and smooth cutoffs centred on 510 eV (HSE06 and HISS) and 540 eV (DD-r²SCAN and r²SCAN). Each charge's start came from a search of many sites, shapes and spins in r²SCAN and HSE06, on an earlier build. HSE06 relaxed those starts. To find two states that a downhill path joins, one charge's structure is then given the other charge and relaxed. Each method relaxed both states at those spins, and followed each along the line through the minima, with closed shells kept unpolarised. Lower electronic states were searched for at both minima's structures, and not at the other points. The points take a looser SCF tolerance than the default, which moved a test's energy by under 0.2 meV. Where the carrier leaves its orbital on the defect, the difference of the two curves is extended as a straight line. Levels have Kumagai and Oba's correction (Phys. Rev. B 89, 195205), and count from that method's own band edges. The ions beyond the cell are added, as a second vibration that a point charge displaces, to the relaxation energies, Huang–Rhys factors, light, barriers and cross-sections. Cross-sections follow Alkauskas, Yan and Van de Walle (Phys. Rev. B 90, 075202), on each method's anharmonic curves. All take HSE06's electron–phonon coupling with the bands within 26 meV of the edge, uncorrected for the cell's charge, and a point charge's Sommerfeld factor at HSE06's harmonic mean mass. That analysis is by our own code. There is no spin–orbit coupling, dispersion term, vibrational entropy or narrowing of the gap by vibrations.", "lab_check": {"result": "This kind missed most of the marks that were set before it was compared with measurements. Only its levels passed. The figures are HSE06's, mostly for Si, Ge and GaN, and no gate oxide or silicon nitride was checked.", "levels": "Passed in HSE06 and DD-r²SCAN, and missed in the other two. 55 of 57 were found, and missed by 0.13 eV on average (10% of the gap), and by up to 0.67. DD-r²SCAN's missed by 0.13, HISS's by 0.18 and r²SCAN's by 0.28. Differences within a host missed by 0.14 eV, which is 90% of their mean size, though those over 0.2 eV had the right sign in 93% of pairs. The only three in oxides (Ga₂O₃ and ZnO) were all about 0.4 eV too shallow (34 to 71% of their depth). HSE06's gaps of GaN and AlN are 8% too narrow, and the other hybrids' 5 to 16% too wide. Oxides' gaps may be further off.", "relaxation_energies": "Missed. 20 were too large by 0.17 eV on average (53% of the measured mean), as an offset and not a factor, and the other hybrids' were larger still. In GaN about 0.07 eV of that comes from how the measured ones are defined. Changes within a host were good to 28%, and those over 0.1 eV had the right sign in 96% of pairs. Ten phonon energies were 37% too low, largely as they leave out the ions beyond the cell.", "light": "Missed. All 16 energies were too low, by 0.45 eV on average (17%; DD-r²SCAN's missed by 12% and HISS's by 11%) and by up to 1.3 in ZnO, though changes over 0.2 eV within a host all had the right sign. Ten widths in GaN were within 11% on average, but their order was unreliable.", "cross_sections": "Missed badly. 30 of 44 got a value. The 16 that release under three times their relaxation energy were off by a median factor of 10, and by up to 10⁵. The other 14 were off by a median factor of about 6,000, and by up to 10¹⁰ or more, nearly all too low, as were all 7 at attractive centres.", "barriers": "Missed. The cross-sections' own had a value for only 11, which missed by 0.02 eV on average, or as much as their size. Of the 16 classical barriers on the curves, 8 were under 0.1 eV, and the rest were 0.12 to 2.3 eV. So a high barrier or a small cross-section here doesn't show that the real capture is slow."}, "known_error": "A random sample, of 69 levels of 25 defects, was repeated in HSE06 in a cell about twice as large, at one k-point. In gaps over 2 eV the levels moved by 0.3% of the gap on average, the relaxation energies by 1.5% of their mean and the barriers by 5% of theirs. In narrower gaps those were 1.3%, 7% and 27%, the last mostly in a few cases. Cross-sections typically moved under twofold, but at worst by over 10⁵ (in Ge). By the later, fuller set of those repeats, about one in nine distances between the minima, and one in seven Huang–Rhys factors, moved by 10% or more. Searching 26 crossings in all coordinates changed their barriers by about 20% of their mean, and lowered 5 by over 0.1 eV. In a small cell, VASP's HSE06 repeated 172 sums of the two relaxation energies to 0.3% of their mean in the wider gaps, and to 0.5% in the narrower. In one more it ended in another electronic state, and was 55% higher. A barrier that rests on an extended curve is rough. Searching 61 defects again, with three times the random moves, found a lower state at 7 of their 183 stable charges (4%).", "definitions": "Q is the mass-weighted distance along the straight line from the higher charge's minimum (x = 0) to the lower's (x = 1). A charge's relaxation energy is its energy at the other's structure above its own minimum. Its phonon energy is from the cell's curvature along Q about that minimum, and its Huang–Rhys factor counts the phonons in its relaxation. A barrier on the curves is the least classical energy at which the two states meet, with the carrier at its band's edge. Tunnelling or a crossing off the line can make a real activation energy far lower, and a repulsive centre's field adds to it. Marcus's is (released − λ)²/4λ, for the mean relaxation energy λ, where the two are within twofold. A capture is inverted if it releases more than the final charge's relaxation energy. Light's energies are vertical ones, between the level and that band's edge. They're given where they lie in the gap and both charges keep the carrier on the defect, and don't show that it glows. A width is at half height, for a Gaussian. It takes one vibration along the line for all those in the cell, and so is narrower than they would give wherever soft and stiff ones both take part. A cross-section is for direct capture by many phonons alone, into one final structure, and is the coefficient over √(3kT/m), with the density-of-states mass. It leaves out capture through excited or hydrogen-like states, other vibrations, Auger capture and light, so a real one can be far larger. The carrier is taken to be in its band, though many oxides trap holes by themselves. A host's atom between the sites, with an empty site beside it, has sometimes just swung aside by about 1 Å, with its bonds whole. A small v is a vacancy.", "notes_with_values_in_HSE06_unless_they_name_another_method": ["Some of these results are doubtful; see the notes after them."], "band_gap_eV": {"HSE06": 2.54, "DD-r²SCAN": 3.35, "HISS": 3.46, "r²SCAN": 1.26}, "level_above_valence_band_eV": {"HSE06": 0.8, "DD-r²SCAN": 1.31, "HISS": 1.33, "r²SCAN": 0.28}, "distance_between_the_minima_u½Å": {"HSE06": 2.43, "DD-r²SCAN": 2.58, "HISS": 2.66, "r²SCAN": 0.8}, "longest_move_of_an_atom_Å": {"HSE06": 0.16, "DD-r²SCAN": 0.17, "HISS": 0.18, "r²SCAN": 0.03}, "part_of_each_relaxation_energy_from_ions_beyond_the_cell_eV": 0.21, "states": [{"charge": 0, "net_spin_μB": 1, "structure_in_HSE06": "One Ga lies on a 4-fold site of Zn, with 4 O at 1.80 to 1.90 Å. A 4-fold site of Zn is empty, 3.18 Å from the Ga.", "relaxation_energy_eV": {"HSE06": 0.55, "DD-r²SCAN": 0.75, "HISS": 0.92, "r²SCAN": 0.26}, "phonon_energy_meV": {"HSE06": 25, "DD-r²SCAN": 27, "HISS": 28, "r²SCAN": 26}, "Huang_Rhys_factor": {"HSE06": 17.0, "DD-r²SCAN": 23.0, "HISS": 28.0, "r²SCAN": 4.9}}, {"charge": -1, "net_spin_μB": 0, "structure_in_HSE06": "One Ga lies on a 4-fold site of Zn, with 4 O at 1.80 to 1.90 Å. A 4-fold site of Zn is empty, 3.20 Å from the Ga.", "relaxation_energy_eV": {"HSE06": 0.87, "DD-r²SCAN": 0.98, "HISS": 1.08, "r²SCAN": 0.28}, "phonon_energy_meV": {"HSE06": 32, "DD-r²SCAN": 33, "HISS": 34, "r²SCAN": 31}, "Huang_Rhys_factor": {"HSE06": 24.0, "DD-r²SCAN": 26.0, "HISS": 28.0, "r²SCAN": 5.4}}], "electron_capture": {"reaction": "Ga_Zn–v_Zn(0) + e⁻ → Ga_Zn–v_Zn(-1)", "centre": "neutral", "energy_released_eV": {"HSE06": 1.74, "DD-r²SCAN": 2.04, "HISS": 2.13, "r²SCAN": 0.98}, "Marcus's_barrier_eV": {"HSE06": 0.38, "DD-r²SCAN": 0.39, "HISS": 0.32, "r²SCAN": 0.46}, "emitted_light_eV": {"HSE06": 0.88, "DD-r²SCAN": 1.06, "HISS": 1.05, "r²SCAN": 0.7}, "its_width_at_0_K_eV": {"HSE06": 0.45, "DD-r²SCAN": 0.47, "HISS": 0.49, "r²SCAN": 0.31}, "absorbed_light_that_frees_the_carrier_eV": {"HSE06": 2.29, "DD-r²SCAN": 2.79, "HISS": 3.05, "r²SCAN": 1.24}, "direct_multiphonon_cross_section_at_300_K_cm²": {"HSE06": 8.2e-19, "DD-r²SCAN": 1.4e-19, "HISS": 2.2e-19, "r²SCAN": 2.5e-20}, "its_range_among_the_hybrids_in_decades": 0.8, "in_HSE06": {"coupling_eV_per_u½Å": 0.0036, "coupling_taken_at": "Ga_Zn–v_Zn(-1)", "Sommerfeld_factor_at_300_K": 1.0, "coefficient_at_300_K_cm³_per_s": 1.9e-11, "cross_section_cm²": {"150 K": 1.9e-19, "450 K": 2.2e-18}, "its_activation_energy_near_300_K_eV": 0.07}}, "hole_capture": {"reaction": "Ga_Zn–v_Zn(-1) + h⁺ → Ga_Zn–v_Zn(0)", "centre": "attractive", "energy_released_eV": {"HSE06": 0.8, "DD-r²SCAN": 1.31, "HISS": 1.33, "r²SCAN": 0.28}, "barrier_rests_on_an_extended_curve_in": "HSE06, DD-r²SCAN, HISS and r²SCAN", "barrier_on_the_curves_eV": {"HSE06": 0.05, "DD-r²SCAN": "0.1 to 0.2, by where the extension begins", "HISS": 0.06, "r²SCAN": 0.0}, "Marcus's_barrier_eV": {"HSE06": 0.0, "DD-r²SCAN": 0.06, "HISS": 0.03, "r²SCAN": 0.0}, "emitted_light_eV": {"HSE06": 0.25, "DD-r²SCAN": 0.56, "HISS": 0.41}, "absorbed_light_that_frees_the_carrier_eV": {"HSE06": 1.67, "DD-r²SCAN": 2.29, "HISS": 2.41, "r²SCAN": 0.56}, "doubts_on_the_cross_section": "With the coupling at Ga_Zn–v_Zn(-1) instead, HSE06 gives 6.2e-15 cm². A value over 2.5e-14 cm² passes what s-wave scattering allows at 300 K, so it only shows that the capture is very fast.", "direct_multiphonon_cross_section_at_300_K_cm²": {"HSE06": 4.4e-13, "HISS": 2.9e-13, "r²SCAN": 2.1e-13}, "its_range_among_the_hybrids_in_decades": 0.2, "in_HSE06": {"coupling_eV_per_u½Å": 0.06, "coupling_taken_at": "Ga_Zn–v_Zn(0)", "Sommerfeld_factor_at_300_K": 15.0, "coefficient_at_300_K_cm³_per_s": 3.9e-06, "cross_section_cm²": {"150 K": 7.4e-13, "450 K": 3.5e-13}, "its_activation_energy_near_300_K_eV": -0.02}}, "agreement_between_methods": {"the_level_lies": {"in the gap's lower half": "HSE06, DD-r²SCAN, HISS and r²SCAN"}, "the_lower_barrier_on_the_curves_is": {"the hole's": "HSE06, HISS and r²SCAN"}, "the_electron's_capture_is": {"inverted": "HSE06, DD-r²SCAN, HISS and r²SCAN"}, "the_hole's_capture_is": {"inverted": "HSE06, DD-r²SCAN, HISS and r²SCAN"}, "range_of_λ_among_the_hybrids_as_percent_of_its_mean": 34}, "atoms_in_HSE06": {"orbital_that_takes_the_carrier": "By Löwdin's projections at x = 0.5 and one k-point, which can make like atoms differ, it has 67% on O7 (mostly p), and 3% on the half of the atoms that is furthest from the defect.", "bonds_and_near_distances_that_change_most_Å_from_0_to_-1": ["Zn2–O7 2.002 → 1.878", "O7–Zn3 1.999 → 1.877", "Zn1–O7 2.007 → 1.886", "O5–O6 3.469 → 3.552", "O1–O6 3.561 → 3.633", "O5–O1 3.456 → 3.523", "Zn2–O9 1.961 → 2.018", "Zn3–O10 1.958 → 2.014", "Zn1–O8 1.964 → 2.018"], "shortest_distances_between_a_vacancy's_neighbours_Å": ["O–O 3.46 → 3.52 (3.21 in the perfect crystal)", "O–O 3.47 → 3.55 (3.24 in the perfect crystal)", "O–O 3.55 → 3.56 (3.24 in the perfect crystal)", "O–O 3.57 → 3.59 (3.24 in the perfect crystal)", "O–O 3.56 → 3.63 (3.21 in the perfect crystal)", "O–O 3.65 → 3.63 (3.21 in the perfect crystal)"], "columns": "atom | place at x = 0, in Å from the defect's middle | move to x = 1, in Å | moments at x = 0 and 1, in μB | Bader charges likewise", "nearest_atoms": ["Ga1 | 0.80 -0.46 1.29 | 0.01 -0.01 0.01 | 0.00 0.00 | 1.94 1.94", "O1 | -0.72 0.43 0.94 | 0.00 -0.02 0.04 | 0.00 0.00 | -1.31 -1.31", "O2 | 0.82 -2.24 0.73 | 0.00 -0.01 0.01 | 0.00 0.00 | -1.32 -1.32", "O3 | 2.36 0.41 0.73 | 0.00 0.00 0.00 | 0.00 0.00 | -1.32 -1.32", "O4 | 0.85 -0.50 3.20 | 0.01 -0.01 0.01 | 0.00 0.00 | -1.32 -1.33", "O5 | 0.92 -0.51 -1.95 | 0.04 -0.05 -0.01 | 0.01 0.00 | -1.28 -1.29", "O6 | -2.54 -0.52 -1.97 | -0.04 -0.05 -0.01 | 0.01 0.00 | -1.28 -1.29", "O7 | -0.80 2.59 -2.01 | 0.00 -0.06 0.05 | 0.82 0.00 | -0.77 -1.29", "Zn1 | -0.80 2.28 -4.00 | 0.00 0.01 0.16 | 0.02 0.00 | 1.32 1.30", "Zn2 | -2.52 3.28 -1.25 | 0.11 -0.04 -0.05 | 0.02 0.00 | 1.32 1.30", "Zn3 | 0.91 3.29 -1.26 | -0.11 -0.04 -0.05 | 0.02 0.00 | 1.32 1.30", "O8 | 0.82 3.25 -4.53 | 0.00 0.00 -0.02 | 0.01 0.00 | -1.30 -1.31", "O9 | -2.42 5.12 -1.91 | -0.03 0.04 0.01 | 0.03 0.00 | -1.29 -1.31", "O10 | 0.82 5.13 -1.92 | 0.03 0.04 0.01 | 0.03 0.00 | -1.30 -1.31"]}, "curves_in_HSE06": {"columns": "x | Q in u½Å | the cell's energy in eV above its own minimum, of Ga_Zn–v_Zn(0) | of Ga_Zn–v_Zn(-1). Brackets mark a point that the curve leaves out, as one charge's electrons are changing their state there or before it, and a dash one that wasn't obtained.", "points": ["-2.45 | -5.96 | 2.583 | 5.989", "-1.77 | -4.31 | 1.387 | 4.220", "-1.15 | -2.79 | 0.594 | 2.714", "-0.57 | -1.38 | 0.147 | 1.535", "0.00 | 0.00 | 0.000 | 0.658", "0.25 | 0.61 | 0.028 | 0.379", "0.50 | 1.22 | 0.106 | 0.173", "0.75 | 1.82 | 0.218 | 0.044", "1.00 | 2.43 | 0.343 | 0.000", "1.45 | 3.52 | (0.591) | 0.152", "1.88 | 4.57 | – | 0.617", "2.30 | 5.60 | – | 1.419", "2.73 | 6.64 | – | 2.622"]}, "host_crystal": {"primitive_cell_Å": ["3.2354 0.0000 0.0000", "-1.6177 2.8020 0.0000", "0.0000 0.0000 5.2115"], "supercell_matrix": [[2, 4, -1], [1, -3, -1], [-4, -3, -1]], "nearest_image_Å": 12.4, "means_over_directions_in_r²SCAN": {"optical_permittivity": 4.36, "static_permittivity": 9.08, "mean_longitudinal_optical_phonon_meV": 70}, "masses_of_one_band_and_valley_in_HSE06": {"electron": {"density_of_states": 0.25, "harmonic_mean": 0.25}, "hole": {"density_of_states": 1.7, "harmonic_mean": 0.7}}}, "notes_on_the_results": {"notes_with_values_in_HSE06_unless_they_name_another_method": ["In DD-r²SCAN the range of the hole's barrier includes an extension from a point at which two orbitals seem to mix, which tends to be too high.", "In DD-r²SCAN the carrier changes its orbital on the defect between the minima. The curves keep to one orbital, so barriers beyond that change are less sure."]}, "run_times": ["HSE06 relaxation and search for lower electronic states in our DFT code, 3 runs (139 atoms): 17 to 26 s each on one H100.", "HSE06 in our DFT code: both charges' relaxations, the points of both curves, and the searches for lower electronic states (139 atoms): 156 s on one H100.", "HSE06 relaxation of the perfect supercell, and band edges in the primitive cell, in our DFT code (140 atoms): 13 s on one H200.", "HSE06 electron–phonon couplings with the band edges in our DFT code (139 atoms): 112 s on one H100.", "DD-r²SCAN in our DFT code: both charges' relaxations, the points of both curves, and the searches for lower electronic states (139 atoms): 244 s on one H100.", "DD-r²SCAN relaxation of the perfect supercell, and band edges in the primitive cell, in our DFT code (140 atoms): 17 s on one H200.", "HISS in our DFT code: both charges' relaxations, the points of both curves, and the searches for lower electronic states (139 atoms): 198 s on one H100.", "HISS relaxation of the perfect supercell, and band edges in the primitive cell, in our DFT code (140 atoms): 26 s on one H200.", "r²SCAN in our DFT code: both charges' relaxations, the points of both curves, and the searches for lower electronic states (139 atoms): 761 s on 32 vCPUs (AMD EPYC 9755).", "r²SCAN relaxation of the perfect supercell, and band edges in the primitive cell, in our DFT code (140 atoms): 12 s on 32 vCPUs (AMD EPYC)."]}